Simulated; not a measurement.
{"formula": "FePtAs6", "space_group": "C2/m", "property": "refractive index and optical absorption", "method": {"name": "r²SCAN with spin–orbit coupling, by independent particles, with the shift that would give HSE06's gap without the coupling, and without excitons, local fields or phonons", "program": "dft"}, "notes": ["Optical spectrum by independent particles, in the DFT code with r²SCAN and spin–orbit coupling, on the structure that r²SCAN relaxed, without excitons, local fields or phonons. Each transition is smeared by 0.1 eV, which limits how well an onset is placed.", "The remaining notes are on the crystal's structure and ground state.", "The ground state's two gaps alone don't show whether spin–orbit coupling has inverted the bands."], "caution": "Some of these results are doubtful; see the notes after them.", "values": {"refractive_index_at_589_nm": null, "onset_of_direct_absorption_at_1_per_μm_eV": null}, "structure": {"cell": {"a": 11.845, "b": 8.39, "c": 8.408, "beta": 134.77}, "sites": [["Fe", "4e", 0.25, 0.25, 0], ["Pt", "4f", 0.25, 0.25, 0.5], ["As", "4i", 0.1434, 0, 0.2853], ["As", "4i", 0.1662, 0, 0.0143], ["As", "8j", 0.0113, 0.3525, 0.8572], ["As", "8j", 0.1469, 0.1547, 0.6587]], "relaxed_in": "r²SCAN", "starting_structure": "a guess, made by putting other elements into another crystal's structure, and relaxing or resizing it with learned potentials"}, "ground_state": {"method": "r²SCAN", "program": "dft", "energy_above_hull_meV_per_atom": 0, "magnetic_order": "none"}, "notes_on_the_results": {"notes": ["Since the unshifted direct gap with the coupling is so narrow, none of the figures in these notes is given as a value.", "Every transition is moved up by 0.21 eV, which without the coupling would make the least direct gap 0.35 eV, as in HSE06. The coupling widens r²SCAN's least direct gap by 0.01 eV, to 0.15 eV, which the shift makes 0.36 eV. It widens r²SCAN's band gap by 0.04 eV, and the same change turns the 0.27 eV in HSE06 into 0.31 eV.", "Averaged over polarisations, absorption reaches 1 per μm (10⁴ cm⁻¹) at 0.36 eV, which is 0.05 eV above the band gap of 0.31 eV, and 10 per μm at 1.66 eV. At 589 nm (2.10 eV) it is 26 per μm.", "Some polarisation reaches 1 per μm at 0.36 eV, and at 0.47 eV all of them do, a spread of 0.11 eV. The first polarisation lies nearly perpendicular to the ab plane and the last at 3° from a, 85° apart.", "Up to 7 eV, the mean ε₂, smoothed by 0.1 eV, has peaks of 2.6 at 1.0 eV and 27 at 3.2 eV.", "With the ions held, the mean permittivity is 22.63 in the static limit, for a long-wave index of 4.76 and a birefringence of 0.540. At 589 nm the mean refractive index is 5.37 (5.20 along b, 5.31 nearly perpendicular to the ab plane and 5.58 at 4° from a), with a birefringence of 0.376. That photon's energy lies above the direct gap, so the index there is the real part of a complex one, and can change fast with the wavelength. The mean index rises by 0.2415 from 656 to 486 nm, for an Abbe number of 18.1, which doesn't count, since the crystal absorbs at or near those wavelengths.", "Sunlight (AM1.5G) offers 68.8 mA/cm² above the band gap of 0.31 eV, of which a film 500 nm thick on a mirror, with no reflection at its front, absorbs 61.7. With only the radiative loss of a perfect absorber with that gap, the film's efficiency would be 4.9%.", "Without the coupling, by the same functional and shift, absorption would reach 1 per μm at 0.35 eV, which is 0.08 eV above its band gap of 0.27 eV; the spread between polarisations would be 0.08 eV; at 589 nm the absorption would be 27 per μm and the index 5.39; the film's efficiency would be 3.4%.", "The shift exceeds the unshifted direct gap with the coupling, so the strength of the absorption near the edge is uncertain. With the coupling the unshifted direct gap is under 0.15 eV. In this sum one k-point at so narrow a gap stands for its whole cell of the mesh, or is missed, so the absorption near the edge and the permittivity can be out several times over.", "The remaining notes are on the crystal's structure and ground state.", "In r²SCAN, a gap as narrow as this crystal's is often half the real one, or less."], "on_the_method": {"known_error": "Our tests don't cover a spectrum that fails its checks."}}, "run_times": {"this_property": ["r²SCAN single point (16 atoms, 32 k-points): 18 s on 4 vCPUs (Intel Xeon).", "HSE06 single point with band energies, 2 runs (16 atoms, 60 k-points): 45 s (bands at 4 k-points) and 1.7 min (bands at 5 k-points) on 16 vCPUs.", "r²SCAN+SOC single point with band energies (16 atoms, 60 k-points, with a search for the band edges over many further k-points): 32 s on 16 vCPUs (AMD EPYC).", "r²SCAN+SOC ground state and band symmetries (16 atoms, 4×4×4 k-mesh): 2.0 min on 16 vCPUs (AMD EPYC).", "r²SCAN+SOC single point with independent-particle optics (16 atoms, 100 k-points, 800-point k-mesh for the optics, 406 bands): 11 min on 16 vCPUs (AMD EPYC).", "r²SCAN single point with independent-particle optics (16 atoms, 100 k-points, 800-point k-mesh for the optics, 203 bands): 60 s on 16 vCPUs (AMD EPYC).", "r²SCAN single point with independent-particle optics (16 atoms, 105 k-points, 203 bands, k·p interpolation between the k-points): 3.8 min on 4 vCPUs (Intel Xeon).", "Together these used 4.8 vCPU-hours."]}}